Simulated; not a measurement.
{"formula": "NiFeNbO4F2", "space_group": "Pm", "property": "altermagnetism and spin splitting", "method": {"name": "r²SCAN+U (U = 2.4 eV on Ni and 2.5 eV on Fe)", "program": "dft", "known_error": "Its classing of a given order agreed with a second analysis for all 137 antiferromagnets in our tests, so it is as sure as the calculated order and structure."}, "notes": ["These values belong to the calculated collinear order, which may well not be the real one, and another order would have others.", "The remaining notes are on the crystal's structure and ground state.", "In our tests on oxides, the gap in r²SCAN with a U missed measured ones by 0.5 eV on average, and was about as often too wide as too narrow.", "r²SCAN+U can choose the wrong magnetic order, or give one to a crystal that really has none."], "structure": {"cell": {"a": 4.686, "b": 3.07, "c": 14.023, "beta": 90.35}, "sites": [["Ni", "1a", 0, 0, 0], ["Ni", "1b", 0.4931, 0.5, 0.8321], ["Fe", "1a", 0.9708, 0, 0.6538], ["Fe", "1a", 0.9786, 0, 0.3204], ["Nb", "1b", 0.4832, 0.5, 0.1567], ["Nb", "1b", 0.4764, 0.5, 0.4912], ["O", "1a", 0.3005, 0, 0.2295], ["O", "1a", 0.2993, 0, 0.5651], ["O", "1a", 0.69, 0, 0.1017], ["O", "1a", 0.6852, 0, 0.4361], ["O", "1b", 0.1903, 0.5, 0.3996], ["O", "1b", 0.2021, 0.5, 0.0633], ["O", "1b", 0.7922, 0.5, 0.2669], ["O", "1b", 0.7918, 0.5, 0.6], ["F", "1a", 0.2948, 0, 0.8932], ["F", "1a", 0.6967, 0, 0.7649], ["F", "1b", 0.1833, 0.5, 0.7299], ["F", "1b", 0.7973, 0.5, 0.9303]], "relaxed_in": "r²SCAN+U (U = 2.4 eV on Ni and 2.5 eV on Fe)", "starting_structure": "a calculated one from the Materials Project"}, "values": {"is_altermagnet": false, "largest_spin_moment_within_a_sphere_μB": 3.93}, "ground_state": {"method": "r²SCAN+U", "program": "dft", "energy_above_hull_meV_per_atom": 33, "magnetic_order": "antiferromagnetic"}, "notes_on_the_results": {"notes": ["In the calculated order, spins are opposed in all of the Fe1–Fe1 pairs at 3.07 Å and in all of the Fe2–Fe2 pairs at 3.07 Å. An element's sites are numbered as they come in the structure. The real crystal's pattern can be another.", "It isn't an altermagnet, since a translation takes one spin's atoms to the other's, which makes the two spins' bands the same at every k-point. None of the orders that were searched is one."]}}